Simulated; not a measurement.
{"formula": "Ba3RuO6", "space_group": "C2/m", "property": "relaxed structure and formation energy", "method": {"name": "r²SCAN", "program": "dft", "known_error": "On oxides and halides in our tests, it missed measured formation enthalpies by 0.07 eV per atom and volumes by 1% on average. Its competing phases and elements may have used any of our builds. Put on one zero, their energies agreed within 0.13 meV per atom in nine of ten, but about one magnetic run in fifty ended in another state."}, "notes": ["A learned potential took the relaxation's first steps, and DFT finished it. No distortion of lower symmetry was looked for, except any that an order of spins or orbitals brings, so the crystal may be unstable against one.", "The hull is built from a list of measured and predicted phases of these elements, in the same method. Most of those were relaxed by a learned potential and then loosely by DFT, which in a few left the potential's cell as it was.", "In our tests the cohesive energies of 22 transition metals missed by 0.4 eV per atom on average, and a compound carries its elements' errors in proportion.", "The states at the Fermi level are averaged over about 0.1 eV.", "A label such as Ba1 counts that element's sites, in the structure's order.", "The formation energy is relative to bcc Ba, hcp Ru and O₂ molecules.", "Without a U, r²SCAN can turn an insulating oxide or halide with moments into a metal.", "The calculation leaves out spin–orbit coupling, which is strong on Ru, and can change or remove the moments, and with them the order and any gap.", "r²SCAN can give a metal moments that are too large, or that the real one lacks, and can choose the wrong order."], "caution": "Some of these results are doubtful; see the notes after them.", "values": {"formation_energy_eV_per_atom": -2.261, "energy_above_hull_meV_per_atom": 59, "cohesive_energy_eV_per_atom": 5.21, "band_gap_eV": 0.0, "states_at_fermi_level_per_eV_per_atom": 0.48, "unenhanced_sommerfeld_coefficient_mJ_per_K2_per_mol_of_atoms": 1.13, "density_g_per_cm3": 6.06, "volume_Å3_per_atom": 16.68, "magnetic_order": "antiferromagnetic", "kind_of_order_is_decided_in_this_method": false, "net_moment_μB_per_formula_unit": 0.0, "dimensions_of_bonding": 3, "is_polar": false, "nearest_neighbours_Å": {"Ru–O": 1.91, "Ba–O": 2.56}, "neighbours": {"Ba1": "6 O (4 at 2.56 and 2 at 2.60 Å) [BaO₆ octahedron, angles 81 to 99°]", "Ba2": "9 O at 2.66 to 3.30 Å [1 more O at 3.61 Å]", "Ru": "6 O (2 at 1.91 and 4 at 1.93 Å) [RuO₆ octahedron]", "O1": "1 Ru at 1.91 Å and 4 Ba (1 at 2.60, 1 at 2.79 and 2 at 3.11 Å)", "O2": "1 Ru at 1.93 Å and 4 Ba (3 at 2.56 to 2.77 and 1 at 3.30 Å)"}, "shortest_distances_of_other_pairs_Å": {"Ba–Ru": 3.68, "Ba–Ba": 3.75}, "lowest_mixture_of_other_formulas": [{"formula": "Ba5Ru2O9(O2)", "space_group": "C2/c", "share_of_atoms": 0.9, "formation_energy_eV_per_atom": -2.271, "structure_is_from": "the Materials Project"}, {"formula": "BaO", "space_group": "Fm-3m", "share_of_atoms": 0.1, "formation_energy_eV_per_atom": -2.759, "structure_is_from": "the Materials Project"}], "energy_above_that_mixture_meV_per_atom": 59}, "structure": {"cell": {"a": 10.41, "b": 6.052, "c": 6.326, "beta": 123.18}, "sites": [["Ba", "2a", 0, 0, 0], ["Ba", "4i", 0.2394, 0, 0.7228], ["Ru", "2d", 0, 0.5, 0.5], ["O", "4i", 0.2955, 0, 0.2082], ["O", "8j", 0.0558, 0.2746, 0.3478]], "relaxed_in": "r²SCAN", "before_relaxation": {"source": "a calculated one from the Alexandria database", "space_group": "C2/m", "cell": {"a": 10.565, "b": 6.156, "c": 6.388, "beta": 123.15}, "sites": [["Ba", "2a", 0, 0, 0], ["Ba", "4i", 0.2408, 0, 0.7226], ["Ru", "2d", 0, 0.5, 0.5], ["O", "4i", 0.295, 0, 0.2038], ["O", "8j", 0.0569, 0.2756, 0.348]]}}, "notes_on_the_results": {"notes": ["Through its 6 O, Ba1 shares faces with 2 Ba, edges with 6 Ba, and corners with 6 Ru. Through its 9 O, Ba2 shares faces with 2 Ba and 2 Ru, edges with 7 Ba and 1 Ru, and corners with 6 Ba and 1 Ru. Through its 6 O, Ru shares faces with 4 Ba, edges with 2 Ba, and corners with 8 Ba.", "Another structure of this formula, one from Alexandria in space group P2_1/c, lies 1 meV per atom below the crystal, which counts as a tie, and has nearly the same volume.", "The magnetic order is undecided, since the lowest states are too close to rank with confidence."]}, "run_times": {"relaxation_and_ground_state": ["The learned potential PET-MAD, first guess at the structure, which DFT may not use (10 atoms): 12 s on 4 vCPUs (AMD EPYC).", "r²SCAN single point, 2 runs (10 atoms): 6 s (180 k-points, light settings) and 10 s (60 k-points, spin-polarised) on 4 vCPUs (AMD EPYC).", "r²SCAN single point, 16 runs (spin-polarised): from 7 s (10 atoms, 192 k-points, light settings) to 26 s (40 atoms, 48 k-points, light settings) on 16 vCPUs (AMD EPYC), summing to 3.5 min.", "r²SCAN relaxation (10 atoms, 6×6×6 k-mesh, spin-polarised, 5 steps): 18 s on 16 vCPUs (AMD EPYC).", "r²SCAN single point with band energies (20 atoms, 256 k-points, bands at 194 k-points, spin-polarised): 33 s on 16 vCPUs (AMD EPYC).", "Together these used 71 vCPU-minutes."]}}